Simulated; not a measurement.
{"formula": "ScMg2Zn", "space_group": "Cmcm", "property": "relaxed structure and formation energy", "method": {"name": "r²SCAN", "program": "dft", "known_error": "On alloys and other crystals with few anions or none in our tests, it missed measured formation enthalpies by 0.05 eV per atom and volumes by 1.5% on average. Its competing phases and elements may have used any of our builds. Put on one zero, their energies agreed within 0.13 meV per atom in nine of ten, but about one magnetic run in fifty ended in another state."}, "notes": ["A learned potential took the relaxation's first steps, and DFT finished it. No distortion of lower symmetry was looked for, except any that an order of spins or orbitals brings, so the crystal may be unstable against one.", "The hull is built from a list of measured and predicted phases of these elements, in the same method. Most of those were relaxed by a learned potential and then loosely by DFT, which in a few left the potential's cell as it was.", "In our tests the cohesive energies of 22 transition metals missed by 0.4 eV per atom on average, and a compound carries its elements' errors in proportion.", "The states at the Fermi level are averaged over about 0.1 eV.", "The formation energy is relative to hcp Sc (ferromagnetic in r²SCAN, unlike the real metal; the moments lower that metal by about 40 meV per Sc atom), hcp Mg and hcp Zn."], "structure": {"cell": {"a": 5.975, "b": 11.129, "c": 4.787}, "sites": [["Sc", "4c", 0, 0.1856, 0.25], ["Mg", "8g", 0.2463, 0.4242, 0.25], ["Zn", "4c", 0, 0.6688, 0.25]], "relaxed_in": "r²SCAN", "before_relaxation": {"source": "a calculated one from the Open Quantum Materials Database", "space_group": "Cmcm", "cell": {"a": 6.012, "b": 11.103, "c": 4.813}, "sites": [["Sc", "4c", 0, 0.1834, 0.25], ["Mg", "8g", 0.2464, 0.4228, 0.25], ["Zn", "4c", 0, 0.6707, 0.25]]}}, "values": {"formation_energy_eV_per_atom": -0.145, "energy_above_hull_meV_per_atom": 59, "cohesive_energy_eV_per_atom": 2.38, "band_gap_eV": 0.0, "states_at_fermi_level_per_eV_per_atom": 0.56, "unenhanced_sommerfeld_coefficient_mJ_per_K2_per_mol_of_atoms": 1.31, "density_g_per_cm3": 3.32, "volume_Å3_per_atom": 19.89, "magnetic_order": "none", "dimensions_of_bonding": 3, "is_polar": false, "nearest_neighbours_Å": {"Sc–Zn": 2.89, "Mg–Mg": 2.93}, "neighbours": {"Sc": "4 Zn (2 at 2.89 and 2 at 2.99 Å) and 8 Mg (2 at 3.04, 4 at 3.09 and 2 at 3.28 Å) [anticuboctahedron]", "Mg": "4 Mg (2 at 2.93, 1 at 2.94 and 1 at 3.03 Å), 4 Zn (2 at 2.99, 1 at 3.09 and 1 at 3.22 Å) and 4 Sc (1 at 3.04, 2 at 3.09 and 1 at 3.28 Å) [anticuboctahedron]", "Zn": "4 Sc (2 at 2.89 and 2 at 2.99 Å) and 8 Mg (4 at 2.99, 2 at 3.09 and 2 at 3.22 Å) [anticuboctahedron]"}, "lowest_mixture_of_other_formulas": [{"formula": "ScZn", "space_group": "Pm-3m", "share_of_atoms": 0.5, "formation_energy_eV_per_atom": -0.407, "structure_is_from": "the Materials Project"}, {"formula": "Mg", "share_of_atoms": 0.5}], "energy_above_that_mixture_meV_per_atom": 59}, "notes_on_the_results": {"notes": ["Another structure of this formula, one from Alexandria in space group I4/mmm, lies 47 meV per atom below the crystal. That structure has a formation energy of −0.191 eV per atom and 20.1 Å³ per atom, and is listed with 8 atoms in its primitive cell. On its own mesh of k-points, that structure's gap is zero in r²SCAN.", "No lower state came from starting with parallel or opposed spins."]}, "run_times": {"relaxation_and_ground_state": ["The learned potential PET-MAD, first guess at the structure, which DFT may not use (8 atoms): 10 s on 4 vCPUs (AMD EPYC).", "r²SCAN single point, 9 runs (8 atoms): from 8 s (192 k-points, light settings) to 29 s (192 k-points, spin-polarised, light settings) on 4 vCPUs (Intel Xeon), summing to 2.4 min.", "r²SCAN single point, 4 runs (16 atoms, spin-polarised, light settings): from 9 s (126 k-points) to 13 s (128 k-points) on 16 vCPUs, summing to 45 s.", "r²SCAN relaxation (8 atoms, 240 k-points, 6 steps): 6 s on 16 vCPUs (AMD EPYC).", "r²SCAN single point with band energies (8 atoms, 300 k-points, bands at 218 k-points): 6 s on 16 vCPUs (AMD EPYC).", "Together these used 25 vCPU-minutes."]}}